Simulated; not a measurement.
{"formula": "La3Ni2Zn4", "space_group": "C2/m", "property": "orbital make-up of the electronic states", "method": {"name": "r²SCAN, with Löwdin's projections of the states", "program": "our DFT code", "known_error": "In our tests on 61 crystals, our DFT code and VASP agreed within 0.05 eV on a centre and 1 point on a share nine times in ten, but another choice of orbitals often changes a share by 10 to 60% of itself, and typically moves a centre by 0.1 eV, or by 0.3 for an early metal's d and 0.7 for a metal's p."}, "notes": ["Our DFT code projects the states on free atoms' orbitals, made orthogonal by Löwdin's method, and our own script averages over energy, so counts and shares are approximate.", "A shell's centre is the mean energy of the middle 80% of its filled states, over all its element's atoms, and its marks are the means around their 10% and 90% points. Its count includes its share of the bonds, so a formally empty shell has one too.", "In our tests against measurement (in arXiv:1505.05245 and arXiv:2007.11150), r²SCAN put the d states of Zn and Cd 1.6 to 3.2 eV too high.", "Energies are from the Fermi level, and states are counted down to −12 eV, or −17 for La 5d and Zn 3d. A shell may have gaps between its marks, so its centre is a mean and needn't be a level. Weight in a distant band can pull a mark far out, and the centre too.", "Densities of states are of both spins, and are converged to about 5%, except beside narrow peaks and in dips. Those at the Fermi level are averaged over about 0.1 eV, so beside a steep edge they take in its tail.", "The rest of the states lies in shells that aren't named, such as most elements' outer s, or in no orbital, as between the atoms. Most metals' empty p shells aren't projected on, so their neighbours' counts and shares take in part of that weight.", "The d shell of La is wide enough to take in part of the neighbours' states, so its weight in the filled states and at the Fermi level can be too high.", "The f shell of La is empty in the free atom, so its count is mixed in from other states, and its weight in the filled states and at the Fermi level depends much on the projection."], "structure": {"cell": {"a": 11.174, "b": 4.316, "c": 8.473, "beta": 109.17}, "sites": [["La", "2a", 0, 0, 0], ["La", "4i", 0.3243, 0, 0.3475], ["Ni", "4i", 0.3933, 0, 0.7281], ["Zn", "4i", 0.0457, 0, 0.3756], ["Zn", "4i", 0.2803, 0, 0.9404]], "relaxed_in": "r²SCAN", "starting_structure": "a calculated one from the Alexandria database"}, "values": {"filled_shells": {"La 5d": {"electrons_per_atom": 2.6, "centre_eV": -2.05, "lower_mark_eV": -5.2, "upper_mark_eV": -0.3}, "La 4f": {"electrons_per_atom": 0.2, "centre_eV": -1.32, "lower_mark_eV": -4.1, "upper_mark_eV": -0.2}, "Ni 3d": {"electrons_per_atom": 8.9, "centre_eV": -1.68, "lower_mark_eV": -2.2, "upper_mark_eV": -1.1}, "Zn 3d": {"electrons_per_atom": 9.9, "centre_eV": -7.41, "lower_mark_eV": -7.7, "upper_mark_eV": -7.1}}, "states_at_the_fermi_level_per_eV_per_atom": 0.7, "mean_states_per_eV_per_atom_in_ranges_from_the_fermi_level": {"−1.5 to 0 eV": 0.72, "−0.3 to 0 eV": 0.64, "0 to 0.3 eV": 0.8, "0 to 1.5 eV": 0.84}, "shares_at_the_fermi_level_percent": {"La 5d": 49, "Ni 3d": 12, "La 4f": 6, "Zn 3d": 1, "the rest": 32}, "states_at_the_fermi_level_per_eV_per_atom_of_its_element": {"La 5d": 1.03, "La 4f": 0.13, "Ni 3d": 0.38, "Zn 3d": 0.008}}, "ground_state": {"method": "r²SCAN", "program": "our DFT code", "energy_above_hull_meV_per_atom": 36, "magnetic_order": "none"}, "notes_on_the_results": {"notes": ["Within 1.5 eV of the Fermi level the density of states, per eV and atom and averaged over about 0.1 eV, is highest (2.39) at the lower end of that range. Within 1.5 eV of the Fermi level it is lowest (0.47) at −0.95 eV."]}, "run_times": {"this_property": ["Our DFT code, r²SCAN single point with density of states (9 atoms, 405 k-points, 2,312-point k-mesh for the density of states): 59 s on 16 vCPUs (AMD EPYC)."]}}